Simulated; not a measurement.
{"formula": "ZnBe3O4", "space_group": "I-42m", "property": "relaxed structure and formation energy", "method": {"name": "r²SCAN", "program": "dft", "known_error": "On oxides and halides in our tests, it missed measured formation enthalpies by 0.07 eV per atom and volumes by 1% on average. Its competing phases and elements may have used one too. Put on one zero, their energies agreed within 0.13 meV per atom in nine of ten, but about one magnetic run in fifty ended in another state."}, "notes": ["A learned potential took the relaxation's first steps, and DFT finished it. No distortion of lower symmetry was looked for, except any that an order of spins or orbitals brings, so the crystal may be unstable against one.", "The hull is built from a list of measured and predicted phases of these elements, in the same method. Most of those were relaxed by a learned potential and then loosely by DFT, which in a few left the potential's cell as it was.", "A label such as Be1 counts that element's sites, in the structure's order.", "The formation energy is relative to hcp Zn, hcp Be and O₂ molecules.", "Our list of phases has no other structure of this formula, so none was compared.", "The relaxed crystal is itself among the listed phases, one from the Materials Project.", "The gap in r²SCAN is typically 20 to 30% too narrow, by our tests."], "structure": {"cell": {"a": 4.021, "c": 7.839}, "sites": [["Zn", "2a", 0, 0, 0], ["Be", "2b", 0, 0, 0.5], ["Be", "4d", 0, 0.5, 0.25], ["O", "8i", 0.2209, 0.2209, 0.3631]], "relaxed_in": "r²SCAN", "before_relaxation": {"source": "a calculated one from the Materials Project", "space_group": "I-42m", "cell": {"a": 4.061, "c": 7.933}, "sites": [["Zn", "2a", 0, 0, 0], ["Be", "2b", 0, 0, 0.5], ["Be", "4d", 0, 0.5, 0.25], ["O", "8i", 0.2196, 0.2196, 0.3625]]}}, "values": {"formation_energy_eV_per_atom": -2.56, "energy_above_hull_meV_per_atom": 83, "cohesive_energy_eV_per_atom": 5.59, "band_gap_eV": 5.16, "gap_is_direct": true, "least_direct_gap_eV": 5.16, "density_g_per_cm3": 4.1, "volume_Å3_per_atom": 7.92, "magnetic_order": "none", "dimensions_of_bonding": 3, "is_polar": false, "nearest_neighbours_Å": {"Be–O": 1.65, "Zn–O": 1.92}, "neighbours": {"Zn": "4 O at 1.92 Å [ZnO₄ tetrahedron]", "Be1": "4 O at 1.65 Å [BeO₄ tetrahedron, angles 99 to 115°]", "Be2": "4 O at 1.68 Å [BeO₄ tetrahedron, angles 106 to 116°]", "O": "3 Be (1 at 1.65 and 2 at 1.68 Å) and 1 Zn at 1.92 Å"}, "shortest_distances_of_other_pairs_Å": {"Zn–Be": 2.81, "Be–Be": 2.81}, "lowest_mixture_of_other_formulas": [{"formula": "BeO", "space_group": "P6_3mc", "share_of_atoms": 0.75, "formation_energy_eV_per_atom": -2.978, "structure_is_from": "the Materials Project"}, {"formula": "ZnO", "space_group": "P6_3mc", "share_of_atoms": 0.25, "formation_energy_eV_per_atom": -1.636, "structure_is_from": "the Materials Project"}], "energy_above_that_mixture_meV_per_atom": 83}, "notes_on_the_results": {"notes": ["Through its 4 O, Zn shares corners with 12 Be. Through its 4 O, each Be shares corners with 4 Zn and 8 Be (Be–O–Be 115°).", "No moments survive from a start with parallel spins.", "The band gap is direct, at Γ."]}, "run_times": {"relaxation_and_ground_state": ["The learned potential PET-MAD, first guess at the structure, which DFT may not use (8 atoms): 11 s on 4 vCPUs (Intel Xeon).", "r²SCAN single point, 2 runs (8 atoms): 6 s (128 k-points, spin-polarised) and 7 s (600 k-points) on 4 vCPUs (AMD EPYC).", "r²SCAN relaxation (8 atoms, 128 k-points, 4 steps): 6 s on 4 vCPUs (AMD EPYC).", "r²SCAN single point with band energies, 2 runs (8 atoms, 128 k-points): 5 s (bands at 3 k-points) and 9 s (bands at 90 k-points) on 4 vCPUs (AMD EPYC).", "Together these used 2.9 vCPU-minutes."]}}